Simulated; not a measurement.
{"formula": "C18H12BeN2O2S2", "space_group": "Aea2", "property": "effective masses", "method": {"name": "r²SCAN+rVV10 without spin–orbit coupling or phonons, as the bare bands' conductivity masses, averaged over each edge's carriers at 300 K", "program": "The DFT code and BoltzTraP2 26.3.1"}, "notes": ["A carrier's mass is the harmonic mean over directions.", "The distance to the next band is the least at one k-point, among the states within 0.1 eV of the edge.", "A density-of-states mass gives the effective density of states at 300 K, and can lie under the conductivity mass where a band isn't parabolic.", "Coordinates of k are in the reciprocal axes of the conventional cell.", "The remaining notes are on the crystal's structure and ground state.", "In a crystal of molecules, the gap in r²SCAN+rVV10 was typically 35 to 45% narrower than by G₀W₀ in our tests."], "structure": {"cell": {"a": 10.049, "b": 13.873, "c": 11.163}, "sites": [["N", "8b", 0.1303, 0.042, 0.0019], ["H", "8b", 0.0604, 0.1018, 0.2219], ["H", "8b", 0.1425, 0.2701, 0.2188], ["H", "8b", 0.1374, 0.4418, 0.8461], ["H", "8b", 0.1181, 0.0092, 0.6927], ["H", "8b", 0.1743, 0.4167, 0.603], ["H", "8b", 0.248, 0.3167, 0.965], ["Be", "4a", 0, 0, 0.9164], ["C", "8b", 0.0027, 0.1771, 0.8421], ["C", "8b", 0.0102, 0.1565, 0.2746], ["C", "8b", 0.0571, 0.2501, 0.2726], ["C", "8b", 0.1001, 0.3685, 0.8445], ["C", "8b", 0.1148, 0.2028, 0.9135], ["C", "8b", 0.1614, 0.2981, 0.9121], ["C", "8b", 0.1775, 0.131, 0.9872], ["C", "8b", 0.1889, 0.0362, 0.6281], ["C", "8b", 0.2047, 0.4893, 0.581], ["O", "8b", 0.0454, 0.4106, 0.3388], ["S", "8b", 0.1801, 0.1507, 0.5706]], "relaxed_in": "r²SCAN+rVV10", "starting_structure": "a measured one from the Crystallography Open Database"}, "values": {"electron_mass_mₑ": 5.2, "electron_masses_by_direction_mₑ": {"along a": 4.6, "along b": 4.9, "along c": 6.6}, "electron_density_of_states_mass_mₑ": 4.6, "effective_density_of_conduction_states_at_300_K_per_cm3": 2.5e+20, "conduction_bottom_at": "Γ", "distance_to_the_next_conduction_band_eV": 0.0, "hole_mass_mₑ": 6.8, "hole_masses_by_direction_mₑ": {"along b": 3.2, "along a": 12, "along c": 21}, "hole_density_of_states_mass_mₑ": 6.1, "effective_density_of_valence_states_at_300_K_per_cm3": 3.8e+20, "valence_top_at": "zone-boundary point k = (0, 1, 0)", "distance_to_the_next_valence_band_eV": 0.0}, "ground_state": {"method": "r²SCAN+rVV10", "program": "dft", "energy_above_hull_meV_per_atom": 217, "magnetic_order": "none"}, "notes_on_the_results": {"on_the_method": {"known_error": "We have no test on crystals of molecules or on bands as narrow as its electrons' and holes', whose masses depend strongly on the functional, and whose real carriers often hop as small polarons."}}, "run_times": {"this_property": ["r²SCAN+rVV10 single point with band energies, 6 runs (74 atoms, 16 k-points): from 27 s (bands at 18 k-points) to 4.8 min (bands at 320 k-points) on 16 vCPUs (Intel Xeon), summing to 16 min.", "BoltzTraP2, band interpolation and Boltzmann transport (74 atoms, 8 bands, 334 irreducible k-points): 5 s on 4 vCPUs (Intel Xeon).", "Together these used 4.3 vCPU-hours."]}}